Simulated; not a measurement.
{"formula": "SrAg4Br8", "space_group": "R-3m", "property": "band gap", "method": {"name": "HSE06, without phonons or spin–orbit coupling", "program": "dft", "known_error": "In our tests HSE06 and r²SCAN disagreed on which magnets are half-metals, as on Co₂MnSi and Co₂FeSi, and we have no test of one spin's gap against measurement."}, "notes": ["HSE06 exaggerates a metal's splitting of the spins, and can make a half-metal of one that really has no such gap, or no moments.", "The calculation keeps the crystal's symmetry, so it could miss a gap that needs orbitals or charges to order, or atoms to pair.", "The remaining notes are on the crystal's structure and ground state.", "Without a U, r²SCAN+rVV10 can turn an insulating oxide or halide with moments into a metal.", "r²SCAN+rVV10 can give a metal moments that are too large, or that the real one lacks, and can choose the wrong order."], "values": {"band_gap_eV": 0.0, "gap_of_one_spin_eV": 4.09, "sizes_of_the_largest_moments_within_atomic_spheres_μB": {"Br": 0.33, "Ag": 0.21}}, "structure": {"cell": {"a": 8.012, "c": 20.917}, "sites": [["Ag", "3a", 0, 0, 0], ["Ag", "9e", 0.5, 0, 0], ["Sr", "3b", 0, 0, 0.5], ["Br", "6c", 0, 0, 0.2671], ["Br", "18h", 0.1628, 0.8372, 0.0784]], "relaxed_in": "r²SCAN+rVV10", "starting_structure": "a calculated one from the Alexandria database"}, "ground_state": {"method": "r²SCAN+rVV10", "program": "dft", "energy_above_hull_meV_per_atom": 79, "band_gap_eV": 0.0, "magnetic_order": "ferromagnetic"}, "notes_on_the_results": {"notes": ["It is a half-metal in HSE06: the majority spin has a gap of 4.09 eV, with the Fermi level about 0.2 eV above the gap's lower edge.", "In r²SCAN+rVV10 it isn't a half-metal."]}, "run_times": {"this_property": ["HSE06 single point with band energies (13 atoms, 50 k-points, bands at 6 k-points, spin-polarised): 2.3 min on 16 vCPUs (Intel Xeon).", "PBEsol+U single point (13 atoms, 2×2×2 k-mesh, spin-polarised): 12 s on 4 vCPUs (Intel Xeon).", "HSE06 single point (13 atoms, 50 k-points, spin-polarised): 60 s on 16 vCPUs (Intel Xeon).", "Together these used 54 vCPU-minutes."]}}